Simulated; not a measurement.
{"formula": "MnRhCuAu", "space_group": "I-4m2", "property": "Mössbauer parameters", "of": {"nucleus": "197Au"}, "method": {"name": "r²SCAN", "program": "dft", "known_error": "Those of linear gold(I) were 11 to 38% too small, and those of square-planar gold(III) up to 1.9 mm/s off, most of all where the measured one is near zero. These runs use the DFT code's usual PAW data, as the ground state did."}, "notes": ["The hyperfine field rests on the calculated magnetic order, leaves out its orbital and dipolar parts, which can be as large, and isn't given as a value. It has hardly been tested at this nucleus, and may be several times off.", "Spin–orbit coupling is left out, which can move the gradients at and beside Au. In our tests it moved some heavy elements' by next to nothing, and Bi's in Bi₂Se₃ by over half.", "The gradients are those of the magnetic state, whose order, uneven filling of the orbitals or slight distortion can give a site a gradient or an asymmetry that the structure's symmetry forbids.", "A range runs over a site's atoms, which the magnetic state makes differ.", "The line was fitted to shifts from −1.47 to +2.45 mm/s, so one outside that range may be further off.", "The remaining notes are on the crystal's structure and ground state.", "r²SCAN can give a metal moments that are too large, or that the real one lacks, and can choose the wrong order."], "caution": "The crystal's structure or ground state is in some doubt; see the notes after the results.", "values": {"sites": {"Au": {"isomer_shift_mm_per_s": null, "quadrupole_splitting_mm_per_s": {"from": 1.65, "to": 1.9}, "Vzz_1e21_V_per_m2": {"from": 15.6, "to": 17.9}, "asymmetry": 0, "Vzz_axis": "along c", "contact_hyperfine_field_T": null}}}, "structure": {"cell": {"a": 3.985, "c": 7.191}, "sites": [["Mn", "2a", 0, 0, 0], ["Rh", "2c", 0, 0.5, 0.25], ["Cu", "2b", 0, 0, 0.5], ["Au", "2d", 0, 0.5, 0.75]], "relaxed_in": "r²SCAN", "starting_structure": "a calculated one from the Open Quantum Materials Database"}, "ground_state": {"method": "r²SCAN", "program": "dft", "energy_above_hull_meV_per_atom": 34, "magnetic_order": "antiferromagnetic"}, "notes_on_the_results": {"notes": ["The parameters are for atoms at rest. Velocities are for the γ ray of 77.3 keV. The splitting has the sign of eQVzz, for the ground level's tabulated quadrupole moment Q of +547 mb (Stone, IAEA, INDC(NDS)-0833, 2021).", "At Au the isomer shift comes out as +2.90 to +2.98 mm/s.", "At Au the calculation gives a contact hyperfine field of size 0.0 to 133.1 T.", "By Löwdin's projections in the DFT code, Au's d orbitals hold 9.66 electrons, and dxy + dx²−y² − (dxz + dyz)/2 − dz² is −0.02, with z along the axis of Vzz. These counts move charge from anions to cations, so they compare only between sites with like neighbours, and to about 0.03 electron. A positive imbalance makes Vzz more positive, but uneven p orbitals, which aren't counted, often outweigh it.", "The isomer shift is against a source in Pt, from the density at the nucleus by a straight line that is fitted to the measured shifts of 12 sites. It misses those by nearly a fifth of their range, so the shift isn't given as a value.", "The remaining notes are on the crystal's structure and ground state.", "The crystal's relaxation began in space group F-43m with 4 atoms in the primitive cell, and didn't keep that symmetry.", "Against the structure on which the magnetic orders were first compared, the lowest one's relaxation strains the crystal by up to 16.3%."]}, "run_times": {"this_property": ["r²SCAN single point with electric field gradients (16 atoms, 768 k-points, spin-polarised): 2.6 min on 16 vCPUs (Intel Xeon).", "r²SCAN single point with electric field gradients on a coarser k-mesh as a check (16 atoms, 392 k-points, spin-polarised): 3.2 min on 4 vCPUs (Intel Xeon).", "r²SCAN single point (16 atoms, 1,024 k-points, spin-polarised): 3.3 min on 16 vCPUs (Intel Xeon).", "Together these used 1.8 vCPU-hours."]}}